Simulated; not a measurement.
{"formula": "Y5CoSe4", "space_group": "I4/m", "property": "magnetic ground state among collinear orders", "method": {"name": "r²SCAN", "program": "dft", "known_error": "On metals of V to Ni other than oxides and halides in our tests, it told rightly whether a magnet has a net moment or is an antiferromagnet in 82 of 96, made strong magnets' net moments 14% too large on average, and gave moments to 13 of 22 that have no magnetic order. Its competing phases and elements may have used any of our builds. Put on one zero, their energies agreed within 0.13 meV per atom in nine of ten, but about one magnetic run in fifty ended in another state."}, "notes": ["The moments are spins alone, and a site's is that within a sphere whose radius is about 0.4 of its atom's shortest bond.", "A label such as Y2 counts that element's sites, in the structure's order.", "Plain r²SCAN's moments in the antiferromagnetic metals that we tested were about right where the measured ones are large, but 1 to 2 μB too high where those are about 2 μB or less. Plain r²SCAN also gives moments, small or large, to many metals that have no magnetic order."], "caution": "Some of these results are doubtful; see the notes after them.", "structure": {"cell": {"a": 9.137, "c": 5.81}, "sites": [["Y", "2a", 0, 0, 0], ["Y", "8h", 0.2308, 0.4099, 0], ["Co", "2b", 0, 0, 0.5], ["Se", "8h", 0.0938, 0.6939, 0]], "relaxed_in": "r²SCAN", "starting_structure": "a calculated one from the Alexandria database"}, "values": {"magnetic_order": "antiferromagnetic", "kind_of_order_is_decided_in_this_method": true, "net_moment_μB_per_formula_unit": 0.0, "site_moments_μB": {"Y2": [0.15, -0.15], "Co": [0.95, -0.95]}, "list_of_orders": [{"order": "the ground state's order (spins opposed in all of the Co–Co pairs at 5.82 Å and half at 7.09 Å)", "energy_meV_per_magnetic_atom": -128}, {"order": "spins opposed in none of the Co–Co pairs at 5.82 Å and half at 7.09 Å (0.6 μB on Co)", "energy_meV_per_magnetic_atom": -35}, {"order": "spins opposed in none of the Co–Co pairs at 5.82 Å and all at 7.09 Å (0.6 μB on Co)", "energy_meV_per_magnetic_atom": -8.6}, {"order": "parallel spins on Co (0.5 μB on Co)", "energy_meV_per_magnetic_atom": 0}]}, "ground_state": {"method": "r²SCAN", "program": "dft", "energy_above_hull_meV_per_atom": 30}, "notes_on_the_results": {"notes": ["By their coarse meshes of k-points, the list's energies can be several meV off.", "Spins are opposed in all of the Co–Co pairs at 5.81 Å and in half at 7.08 Å. The spins form alternating (101) layers, 4.9 Å apart. The pairs that Se bridges at over 140° are Y–Se–Y at 5.81 Å (167°), all opposed; and Y–Se–Y at 6.08 Å (176°), half opposed.", "This is the lowest state found from nine collinear starts. The list's distances and energies, per Co, are from rougher runs with fewer k-points, on the structure relaxed from parallel spins. With the two compared states relaxed and with the full k-points, this state lies 135 meV per Co below the state whose large Co spins are parallel. The list leaves out the state without moments, which lies at +154.", "The ground state's bands, in r²SCAN, touch or overlap only slightly, and that functional can close a real gap."]}}